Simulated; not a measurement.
{"formula": "La3Ga5SiO14", "space_group": "P3", "property": "second-order optical susceptibility", "method": {"name": "r²SCAN perturbation theory to third order, for the electrons at low frequency with the ions held", "program": "The DFT code, with our own scripts for the figures over directions", "known_error": "In our tests on 17 crystals with gaps over 1.5 eV in r²SCAN, a main entry was typically 15% from the one measured with infrared light and at worst 3 times it, in NaNO₂, and small entries were far rougher."}, "notes": ["The response has local fields but no excitons, and keeps r²SCAN's own gap, which is about 4.5 eV on its k-mesh, though a mesh can miss the band edges.", "d is half of χ⁽²⁾, in Voigt's notation with x along a and z along c. Symmetry, and Kleinman's at low frequency, gives the entries that aren't listed, and all change sign in the inverted crystal.", "A powder's d is Kurtz and Perry's root mean square over orientations, which ignores phase matching. The largest d is a size, without its sign.", "Miller's ratio is the powder's d over the cube of the mean linear susceptibility.", "The remaining notes are on the crystal's structure and ground state.", "The gap in r²SCAN is typically 20 to 30% too narrow, by our tests."], "structure": {"cell": {"a": 8.182, "c": 5.086}, "sites": [["La", "3d", 0.329, 0.0819, 0], ["Ga", "1a", 0, 0, 0.4862], ["Ga", "1b", "1/3", "2/3", 1.0194], ["Ga", "3d", 0.098, 0.6648, 0.5038], ["Si", "1c", "2/3", "1/3", 0.5542], ["O", "1a", 0, 0, 0.8424], ["O", "1c", "2/3", "1/3", 0.2372], ["O", "3d", -0.0067, 0.7928, 0.3346], ["O", "3d", 0.121, 0.5078, 0.2707], ["O", "3d", 0.2122, 0.4378, 0.7992], ["O", "3d", 0.5137, 0.3811, 0.6917]], "relaxed_in": "r²SCAN", "starting_structure": "a calculated one from the Materials Project"}, "values": {"powder_d_pm_per_V": 1.56, "largest_d_with_pump_and_harmonic_polarised_alike_pm_per_V": 2.23, "light_polarised_for_that_d": "at θ = 80° from z and φ = −5° from x", "d_pm_per_V": {"d11": -2.03, "d33": 1.2, "d22": -0.57, "d31": -0.43}, "refractive_indices_for_light_polarised": {"across c": 1.924, "along c": 1.932}, "miller_ratio_pm_per_V": 0.078}, "measured": ["Measured on La3Ga5SiO14 (P321): refractive index 1.9 (single crystal, in the basal plane, typical value).", "Measured on La3Ga5SiO14 (P321): refractive index 1.91 (single crystal, along c, typical value).", "Measured on La3Ga5SiO14 (langasite, P321): refractive index 1.909 (single crystal, at 589 nm, in the basal plane, 298 K).", "Measured on La3Ga5SiO14 (langasite, P321): refractive index 1.921 (single crystal, at 589 nm, along c, 298 K)."], "ground_state": {"method": "r²SCAN", "program": "dft", "energy_above_hull_meV_per_atom": 1, "magnetic_order": "none"}, "run_times": {"this_property": ["r²SCAN DFPT Raman tensors and χ⁽²⁾ with their ground state (23 atoms, 12 k-points, 45-point k-mesh for the density and further k-points of its own for the field's response): 2.9 min on 16 vCPUs (Intel Xeon)."]}}